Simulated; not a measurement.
{"formula": "S", "space_group": "R-3", "property": "relaxed structure and ground state", "method": {"name": "revPBE", "program": "dft", "in_general": "The crystal is relaxed with density functional theory in a plane-wave PAW code, using revPBE, a GGA functional, with spin. DFT starts from a learned potential's guess (PET-MAD or PET-OMat) where that lies near the starting structure, and from the starting structure too where the guess goes far. A few collinear magnetic orders are tried wherever a moment survives, and the relaxation keeps the starting symmetry unless such an order lowers it. All this is at 0 K, for perfectly ordered crystals, without zero-point energy, spin–orbit coupling, a Hubbard U or long-range dispersion forces."}, "caution": "Some of these results are doubtful; see the notes after them.", "values": {"volume_Å3_per_atom": 61.59, "density_g_per_cm3": 0.86, "formation_energy_eV_per_atom": 0.072, "band_gap_eV": 2.73, "least_direct_gap_eV": 2.77, "magnetic_order": "none"}, "structure": {"cell": {"a": 12.929, "c": 7.658}, "sites": [["S", "18f", 0.0348, 0.1602, 0.0581]], "relaxed_in": "revPBE", "starting_structure": "a measured one from the Crystallography Open Database", "before_relaxation": {"space_group": "R-3", "cell": {"a": 10.818, "c": 4.28}, "sites": [["S", "18f", 0.0428, 0.1882, 0.1055]]}}, "measured": ["The calculation began from the structure of COD 9012311 (Donohue et al., Journal of the American Chemical Society, 1961, doi:10.1021/ja01479a003)."], "notes_on_the_results": {"notes": ["Relaxed S: space group R-3, 6 atoms in the primitive cell, 61.59 Å³ per atom, 0.86 g/cm³", "Neighbours: S has 2 S at 2.09 Å (103° apart).", "The strongest bonds, judged by their lengths, form separate S₆ groups, and the shortest contact between those is S–S at 5.02 Å.", "DFT ends in this structure from a learned potential's guess, which lay near the starting structure.", "Formation energy: 0.072 eV per atom, from orthorhombic S₈ (space group Fddd).", "Magnetism: no moments survive from a start with parallel spins.", "Band gap (revPBE): 2.73 eV, indirect, from a point near k = (0, 0, 0.53) to the zone-boundary point k = (0.5, 0.5, 0). The least direct gap is 2.77 eV, at a point near k = (0.34, 0.53, 0.24). Here k is in the reciprocal axes of the conventional cell."], "on_the_method": {"caveats": ["Its layers, chains or molecules are all but unbound in this functional, so its volume probably depends on where the relaxation stopped."]}}, "run_times": {"this_calculation": ["revPBE single point (6 atoms, 56 k-points, spin-polarised): 4 s on 4 vCPUs (Intel Xeon).", "revPBE relaxation, 3 runs (6 atoms): from 4 s (3×3×3 k-mesh, 2 steps) to 34 s (56 k-points, 30 steps) on 4 vCPUs, summing to 42 s.", "revPBE single point with band energies, 2 runs (6 atoms, 3×3×3 k-mesh): 5 s (bands at 47 k-points) and 7 s (bands at 57 k-points) on 4 vCPUs (Intel Xeon).", "Together these used 3.9 vCPU-minutes."]}}